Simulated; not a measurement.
{"property": "migration barrier of a dopant or an impurity", "host": "In2O3", "host_structure": "bixbyite", "guest": "Hf", "defect": "interstitial Hf", "charge": 4, "unpaired_electrons": 0, "choice_of_charge": "A rough first look in r²SCAN tried the charges +4, +3 and +2, and set aside +3 and +2, for which it had no lowest form that held its carriers. This one was taken as the only one left. It needn't be the stable one at a given Fermi level.", "definition": "The highest point of the lowest path that was found on which the guest can travel without end in at least one direction, counted from the defect's lowest form (a form is a relaxed local minimum), at a fixed charge and spin. As for diffusion in equilibrium, the path needn't pass through that form, though a guest that starts there has to get out of it first. The guest may take a host atom's site while that atom stays beside it (within 3.3 Å for the lowest form, unless the path has a lower one, and about 4.7 Å on the way, or 0.3 Å more in the larger cell). It leaves out the energy to form the defect, and any trapping at others.", "method": "Plane-wave PAW DFT in our DFT code, on the host's r²SCAN lattice, with the supercell fixed and all atoms free. Forms were relaxed from many starts and joined by climbing-image elastic bands, in r²SCAN at 420 eV, in 80 sites with one mean-value k-point. The search then went on from its low forms and hops in 320 sites with one mean-value k-point. In all it took 210 relaxations and 134 bands in r²SCAN. r²SCAN's barrier is from single points on the deciding structures, at 520 eV with 2×2×2 k-points. HSE06's adds to each of those the change from r²SCAN to HSE06 in the 80-site cell, where both relaxed the forms and the bands. HSE06 had no search of its own. The barrier has no spin polarisation. Single points at 420 eV, with the searches' k-points, then tested the lowest form and the highest saddle against r²SCAN's triplet and, if that lay under 2.5 eV above, against a start with opposite spins. Warnings about magnetism can come from those. A charged cell has a uniform background, and no correction, which would nearly cancel in a barrier. There is no zero-point, thermal, spin–orbit or added dispersion term.", "known_errors": "Against measured barriers of interstitials, r²SCAN missed 13 in covalent semiconductors, mostly silicon, by 0.11 eV on average (at worst 0.75 too low); 5 of H, Li and He in TiO₂, SnO₂ and In₂O₃ by 0.42 eV on average (at worst 1.15 too low); and 10 loosely measured ones, most in nitrides, by 0.43 eV on average (at worst 1.15 too low). HSE06 did about as well. None was of a halogen or in HfO₂, ZrO₂ or Al₂O₃, and a measured barrier can include trapping or be along a harder direction. The search can miss a lower form or path. A second one, with other random starts and twice the effort, moved 3 of 97 barriers by over 0.1 eV. VASP, on the same structures, came within 0.02 eV of 18 r²SCAN barriers of closed-shell defects in hosts with a gap, on average, and 0.11 at worst.", "doubts": ["Some of these results are doubtful; see the notes after them."], "migration_barrier_eV": {"r2SCAN": 1.6, "HSE06": 1.45}, "r2SCAN_barrier_is_for_travel": "in all three dimensions", "directions": {"about": "These are r²SCAN's as relaxed, and those by extent count from form A. Directions and planes are in the conventional cell, and stand for their equivalents, which together may span more dimensions than one path does. All but the lowest had a lighter search, and so are upper bounds.", "r2SCAN_barriers_by_extent_of_travel_eV": {"in all three dimensions": 1.61}, "if_it_never_rests_on_a_host_site": {"r2SCAN_barrier_eV": 1.59, "from_a_form_whose_r2SCAN_energy_is_eV": 0.02, "which_is": "Hf between the sites. Nearest to the guest are 6 O at 2.02 to 2.17 Å."}}, "path": {"about": "Structures and energies here are r²SCAN's as relaxed, before the final single points, and energies count from form A. A letter stands for all of a form's copies by symmetry, and a hop may be taken either way. Up to five of the lowest forms are listed, with those on the path. Other atoms than those named may lie well off their sites.", "forms": {"A": {"r2SCAN_energy_eV": 0.0, "is": "Hf 0.5 Å from a site of In, with a displaced In atom 2.8 Å from it. Nearest to the guest are 3 O at 1.99 Å and 3 O at 2.27 Å."}, "B": {"r2SCAN_energy_eV": 0.02, "is": "Hf between the sites. Nearest to the guest are 6 O at 2.02 to 2.17 Å."}, "C": {"r2SCAN_energy_eV": 0.04, "is": "Hf between the sites. Nearest to the guest are 3 O at 2.00 to 2.01 Å and 3 O at 2.27 Å."}, "D": {"r2SCAN_energy_eV": 0.11, "is": "Hf between the sites, with a displaced In atom 3.1 Å from it. Nearest to the guest are 5 O at 2.01 to 2.12 Å."}, "E": {"r2SCAN_energy_eV": 0.48, "is": "Hf 0.7 Å from a site of In, with a displaced In atom 2.9 Å from it. Nearest to the guest are 6 O at 2.03 to 2.17 Å."}, "F": {"r2SCAN_energy_eV": 1.47, "is": "Hf between the sites. Nearest to the guest are 4 O at 1.94 to 2.01 Å and 2 O at 2.35 to 2.36 Å."}}, "hops": [{"hop": 1, "between": ["D", "A"], "largest_moves": "O by 0.8 Å and Hf by 0.8 Å", "r2SCAN_energies_along_it_eV": [0.11, 0.23, 0.41, 0.16, 0.0]}, {"hop": 2, "between": ["F", "D"], "largest_moves": "Hf by 1.7 Å and In by 1.6 Å", "r2SCAN_energies_along_it_eV": [1.47, 1.55, 1.61, 1.42, 0.78, 0.58, 0.37, 0.11], "is_the_highest": true}], "a_sequence_of_hops_that_repeats": [1, 2, 2, 1], "at_the_highest_saddle": "Nearest to the guest are 5 O at 1.94 to 2.17 Å."}, "r2SCAN_as_relaxed_by_sites_in_the_supercell_eV": {"80": 1.76, "320": 1.61, "80, for the larger cell's form and saddle": 1.76}, "structures": {"about": "The cells are the host's r²SCAN ones. The atoms are those within 4.5 Å of the guest, in Å from it, as r²SCAN relaxed them. The saddle needn't lie beside the lowest form.", "space_group": "Ia-3 (206)", "conventional_cell_ang": [[10.157, 0.0, 0.0], [0.0, 10.157, 0.0], [0.0, 0.0, 10.157]], "supercell_ang": [[-10.157, 10.157, 10.157], [10.157, -10.157, 10.157], [10.157, 10.157, -10.157]], "lowest_form": ["Hf 0.00 0.00 0.00", "O 1.16 -1.11 1.18", "O -1.18 1.16 1.11", "O -1.11 -1.18 -1.16", "O 1.56 -0.54 -1.56", "O 1.56 1.56 0.54", "O -0.54 1.56 -1.56", "In 1.63 1.63 -1.63", "In 0.24 2.50 2.33", "In 2.50 -2.33 -0.24", "In -2.33 0.24 -2.50", "In 2.84 0.28 1.93", "In -1.94 2.84 -0.28", "In 0.28 -1.93 -2.84", "In -2.34 0.24 2.70", "In 0.24 -2.70 2.34", "In -2.70 -2.34 -0.24", "O -0.71 -1.08 3.37", "O -3.37 -0.71 1.08", "O -1.08 -3.37 0.71", "O 1.67 1.26 3.38", "O 1.26 -3.38 -1.67", "O -3.38 1.67 -1.26", "O -0.67 3.94 1.09", "O 3.94 -1.09 0.67", "O -1.09 -0.67 -3.94", "O 3.77 1.24 -1.67", "O 1.67 3.77 -1.24", "O 1.24 1.67 -3.77", "O -1.08 1.68 3.83", "O 1.68 -3.83 1.08", "O -3.83 -1.09 -1.68"], "highest_saddle": ["Hf 0.00 0.00 0.00", "O -1.08 1.48 -0.65", "O -1.16 -0.90 1.35", "O 1.48 -1.16 -0.66", "O 0.93 1.19 1.33", "O -1.30 -1.16 -1.29", "In -2.87 -0.09 0.03", "In 0.36 -2.74 0.78", "O 1.43 -1.46 2.06", "In 2.85 -0.18 0.83", "In -0.34 -0.33 -2.97", "In -0.05 3.09 0.42", "In 0.04 -0.13 3.14", "O 1.17 1.21 -3.05", "O 3.64 0.87 -0.78", "O 1.29 3.59 -1.18", "In -2.29 2.58 -2.13", "O -1.68 1.06 -3.57", "O 1.02 -3.90 -0.71", "O 1.08 -1.59 -3.64", "O -3.69 0.86 1.64", "In 2.25 -2.72 -2.17", "O -3.81 1.38 -1.18", "In 2.80 2.43 -2.12", "O -1.07 -3.84 1.66", "O -1.33 1.30 3.91", "O -1.37 3.60 2.02", "O 3.73 1.34 2.03", "O -1.49 4.14 -0.79", "O -4.16 -1.49 -0.76", "In 2.22 2.50 2.98", "In -2.93 -2.64 -2.16"]}, "notes_on_the_results": {"doubts": ["In r²SCAN a form with the displaced host atom further from the guest, or the host further rearranged, lies up to 0.9 eV below the lowest compact form. It isn't the zero here, so the barrier may be too low by that much, or the defect may break up before it travels."]}, "warnings_in_any_run_including_those_set_aside": {"cutoff_below_recommended": "The cutoff of 420 eV is below the recommended 500 eV.", "changed_orbitals": "An atom's p, d or f electrons moved to other orbitals or atoms between two SCF runs.", "lost_moment": "An atom or the cell lost its initial magnetic moment.", "neb_end_point": "The last end point is at least 0.747 eV higher than another geometry on the same side of the energy maximum, so the barrier from this end point is underestimated.", "neb_electronic_states": "The barrier may be based on energies from two different electronic states.", "no_starting_moments": "The calculation may have missed a lower-energy magnetic state."}, "run_times": ["a first look at one charge, with several r²SCAN relaxations side by side, in our DFT code (81 atoms): 245 s on 16 vCPUs (AMD EPYC).", "a stretch of the search, which is many r²SCAN relaxations and elastic bands, in our DFT code, 2 runs (81 atoms): 5,845 to 6,279 s each on 16 vCPUs (AMD EPYC).", "r²SCAN single point, in our DFT code, 2 runs (81 atoms): 17 to 21 s each on 16 vCPUs (AMD EPYC).", "a stretch of the search, which is many r²SCAN relaxations and elastic bands, in our DFT code, 4 runs (321 atoms): 5,989 to 7,214 s each on 32 vCPUs (AMD EPYC).", "r²SCAN single point, at the higher cutoff and on the finer mesh, in our DFT code, 4 runs (321 atoms): 529 to 601 s each on 16 vCPUs (AMD EPYC).", "relaxations in r²SCAN and then in HSE06, in our DFT code, 3 runs (81 atoms): 62 to 74 s each on 16 vCPUs (AMD EPYC).", "elastic bands in r²SCAN and then in HSE06, with their ends' relaxations, in our DFT code (81 atoms): 494 s on 16 vCPUs (AMD EPYC).", "HSE06 single point, in our DFT code (81 atoms): 35 s on 16 vCPUs (AMD EPYC).", "r²SCAN single points that test a closed shell against spin-polarised states, in our DFT code (321 atoms): 599 s on 32 vCPUs (AMD EPYC).", "r²SCAN single points that test a closed shell against spin-polarised states, in our DFT code (81 atoms): 47 s on 16 vCPUs (AMD EPYC).", "r²SCAN and HSE06 single points that test a closed shell against spin-polarised states, in our DFT code (81 atoms): 354 s on 16 vCPUs (AMD EPYC)."]}